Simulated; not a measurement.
{"material": "amorphous Si₅₀B₄₄P₆ oxide", "nominal_atomic_percent": {"B": 15.66, "O": 64.41, "P": 2.14, "Si": 17.79}, "how_its_cells_were_made": "The learned potential PET-MAD-S 1.6 cooled 6 melts of about 101 atoms (starting temperature 4000 to 4500 K) at 110 to 120 K/ps, with its pressure corrected to DFT's, to 45% of their starting temperature, and then to 300 K in a few ps. VASP, in r²SCAN+rVV10 without spin, then relaxed each glass's atoms and volume at 0 K. Springs kept the hot anions from pairing. So fast a quench leaves more disorder than a real glass has, and the composition may really crystallise or unmix.", "cell": "Number 1 of 6. One cell's values scatter about the glass's.", "atoms_in_the_cell": {"B": 16, "O": 65, "P": 2, "Si": 18}, "structure": {"method": "A learned potential's quench, last relaxed in r²SCAN+rVV10 by our DFT code.", "cubic_cell_side_angstrom": 11.278, "positions_angstrom": {"B": [[2.75, 8.57, 6.76], [6.51, 6.62, 8.08], [5.07, 3.33, 4.68], [6.79, 4.55, 5.82], [9.84, 4.81, 0.38], [3.67, 2.74, 8.11], [11.23, 4.85, 8.58], [1.94, 6.5, 3.19], [5.61, 6.4, 1.28], [1.83, 9.51, 9.01], [7.14, 2.54, 10.04], [3.67, 8.0, 2.08], [2.41, 6.4, 5.71], [0.83, 5.96, 1.0], [11.09, 10.45, 3.74], [9.49, 9.17, 4.8]], "O": [[5.26, 6.14, 7.86], [10.0, 4.46, 5.73], [10.8, 9.27, 4.35], [2.96, 6.45, 8.99], [0.4, 1.81, 2.05], [3.79, 4.03, 8.48], [3.9, 9.33, 1.92], [9.23, 1.29, 1.73], [4.55, 2.1, 4.52], [8.48, 9.28, 3.88], [4.47, 7.09, 1.42], [3.94, 8.76, 6.09], [0.87, 3.93, 8.2], [5.8, 3.61, 5.81], [7.68, 0.51, 3.76], [1.15, 5.79, 2.32], [9.48, 2.56, 4.08], [4.94, 4.3, 3.71], [0.34, 2.43, 5.98], [6.93, 5.41, 4.74], [9.13, 2.14, 6.61], [4.66, 1.91, 8.51], [6.19, 9.99, 5.15], [7.66, 4.63, 6.86], [4.49, 11.16, 6.84], [7.31, 6.16, 9.1], [5.54, 10.49, 0.19], [2.6, 2.24, 7.39], [9.44, 6.68, 6.94], [0.33, 6.03, 9.14], [8.85, 8.7, 8.66], [2.58, 7.63, 2.79], [1.99, 6.04, 4.47], [3.78, 10.81, 4.45], [6.68, 1.5, 10.79], [3.15, 5.51, 6.44], [8.65, 5.31, 11.24], [10.07, 3.46, 0.54], [2.39, 1.36, 3.27], [10.53, 10.39, 9.61], [6.11, 6.14, 0.06], [10.24, 0.2, 3.99], [7.01, 7.57, 7.22], [4.86, 6.83, 4.26], [2.39, 9.42, 7.76], [6.39, 9.8, 2.53], [0.88, 10.67, 2.9], [5.95, 10.97, 8.98], [8.02, 10.48, 10.46], [10.83, 5.7, 0.62], [9.89, 4.59, 8.37], [0.29, 1.34, 8.39], [9.15, 9.02, 6.1], [2.16, 0.32, 0.94], [1.73, 6.39, 0.07], [1.7, 10.78, 9.55], [11.06, 1.22, 10.91], [8.73, 11.25, 8.0], [1.95, 7.55, 6.34], [8.02, 2.33, 9.0], [4.77, 0.58, 2.32], [6.72, 3.8, 10.34], [6.71, 1.24, 6.99], [1.42, 8.42, 9.71], [6.31, 5.87, 2.38]], "P": [[1.49, 0.68, 2.18], [5.68, 5.72, 3.81]], "Si": [[7.16, 10.22, 3.87], [9.21, 5.11, 6.99], [1.01, 2.47, 7.48], [1.6, 6.81, 9.78], [7.23, 5.32, 10.49], [0.32, 0.32, 9.66], [8.16, 1.43, 7.66], [8.59, 8.02, 7.23], [5.1, 10.37, 1.72], [3.91, 0.91, 3.64], [10.48, 1.96, 0.92], [4.64, 10.12, 5.63], [6.56, 11.19, 10.46], [9.0, 10.2, 9.2], [3.78, 5.54, 7.94], [10.1, 2.86, 5.55], [9.11, 1.15, 3.35], [5.43, 0.68, 7.82]]}}, "density": {"method": "The volume that VASP's r²SCAN+rVV10 gave after the learned potential's quench.", "known_error": "It was 4% from the measured density (root mean square) in 45 oxide glasses and dense films.", "g_per_cm3": 2.06}, "thermal_conductivity": {"method": "Calculated by the harmonic theory of Allen and Feldman, in r²SCAN+rVV10 without spin, by our plane-wave PAW DFT code. That relaxed the cell's atoms again at its volume, to 0.003 eV/Å, and found its force constants by perturbation theory, at 500 eV and Γ. They were interpolated to 4×4×4 wavevectors, with the long-ranged forces of the Born charges. A mode's diffusivity sums its couplings to the others by the heat flux, and we gave that sum's delta function a Gaussian's standard deviation of 1.7 meV, which is four spacings of the lower half of the modes. The modes have Bose–Einstein statistics, and the structure is frozen at every temperature. Anharmonicity, the long free paths of sound waves, any electrons' heat and a film's interfaces are left out.", "known_error": "It usually reads low, and it failed its check on films. For about 55 bulk oxide glasses at room temperature, it gave a median 0.8 of the measured value, and 0.65 to 1.1 for eight in ten. About a quarter of those were measured as diffusivities, which we multiplied by our own heat capacities. For 19 oxide and nitride films the median was 0.8 too, but that range was 0.5 to 1.6, and it predicted the changes between one laboratory's films no better than assuming none. In–Zn and In–Ga–Zn oxides read 0.45 to 0.75, and no oxide of Hf or Zr could be checked. Other temperatures are nearly unchecked, and the cold values can be much lower still, as Si₃N₄'s was at 100 K.", "cautions": ["Some of these results are doubtful; see the notes after them."], "at_300_k_w_per_m_k": 0.67, "along_x_y_and_z_at_300_k_w_per_m_k": [0.678, 0.625, 0.708], "by_temperature_w_per_m_k": {"100 K": 0.336, "150 K": 0.456, "200 K": 0.546, "250 K": 0.615, "300 K": 0.67, "400 K": 0.752, "500 K": 0.809, "600 K": 0.849}, "notes_on_the_results": {"cautions": ["In this cell, some interpolated modes away from Γ are imaginary, and are left out."]}}, "dielectric_response": {"method": "Perturbation theory in r²SCAN+rVV10 by our DFT code, on a shifted 2×2×2 mesh, with the ions' part from the harmonic modes at Γ. One soft mode can dominate that part in a cell.", "known_error": "These weren't themselves checked against measurements. In 356 oxide cells both constants were a median 2% above those of a method in VASP, whose static constant erred by about 25% against measured oxides. That one was 1.6 to 1.8 times too high for five of nine films with much La or Zr, and only 0.4 to 0.6 of the four highest measured constants, those of Nb₂O₅, SrTa₂O₆, LaLuO₃ and a bismuth borate.", "electronic_dielectric_constant": 2.13, "static_dielectric_constant": 3.63, "mean_born_charges_e": {"B": 2.29, "O": -1.56, "P": 3.22, "Si": 3.25}}, "run_times": ["r²SCAN+rVV10 relaxation, perturbation theory with a field and Allen–Feldman sums in our DFT code (101 atoms): 469 s on 16 vCPUs (AMD EPYC)."]}